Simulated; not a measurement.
{"formula": "Ba3Ta4O12", "space_group": "Im-3m", "property": "vacancy", "of": {"defect": "O vacancy", "charge": 0}, "method": {"name": "r²SCAN supercell, relaxed in a fixed cell", "program": "dft", "known_error": "In 25 pure metals the vacancy's energy was 0.3 eV from the measured one on average and up to 1.1 eV off, and O's in twelve oxides 0.8 eV and up to 1.9; no alloy or metallic compound was checked, and of magnetic compounds only two oxides, whose O vacancies were 0.3 and 0.9 eV too high."}, "notes": ["It is in a supercell of 76 atoms that repeats every 11.4 Å.", "In the compound the chemical potential of O is at most its element's, and wherever it is lower, the vacancy costs less by as much.", "The values leave out spin–orbit coupling."], "structure": {"cell": {"a": 8.09}, "sites": [["Ba", "6b", 0, 0.5, 0.5], ["Ta", "8c", 0.25, 0.25, 0.25], ["O", "24h", 0, 0.2538, 0.2538]], "relaxed_in": "r²SCAN", "starting_structure": "a calculated one from the Alexandria database"}, "values": {"formation_energy_with_its_atom_put_in_its_element_eV": 7.13, "the_same_with_no_atom_moved_eV": 7.19, "element_as": "O₂ molecules", "change_of_net_moment_muB": 0.0}, "ground_state": {"method": "r²SCAN", "program": "dft", "energy_above_hull_meV_per_atom": 26, "magnetic_order": "none"}, "notes_on_the_results": {"notes": ["Relaxing moves the nearest atoms: 2 Ta by 0.03 Å outwards.", "A learned potential (PET-OMat) gave DFT its first guess, and found no other low minimum by pushing the atoms around this vacancy."]}, "run_times": {"this_property": ["The learned potential PET-OMat, relaxations of a supercell with a vacancy (75 atoms, 1 defect position): 36 s on 16 vCPUs (AMD EPYC).", "r²SCAN relaxation in a fixed cell (75 atoms, 16 k-points, 5 steps): 44 s on 16 vCPUs (Intel Xeon).", "r²SCAN relaxation in a fixed cell (76 atoms, 16 k-points, 4 steps): 75 s on 4 vCPUs (Intel Xeon 6975P-C).", "r²SCAN single point, 3 runs (75 atoms): from 49 s (16 k-points, spin-polarised) to 2.2 min (5×5×5 k-mesh) on 16 vCPUs, summing to 3.9 min.", "r²SCAN single point, 3 runs: from 7 s (19 atoms, 4×4×4 k-mesh) to 53 s (75 atoms, 16 k-points) on 4 vCPUs, summing to 72 s.", "Together these used 94 vCPU-minutes.", "Its runs, timed or not, include those on the perfect crystal, but not any shared ones behind its element's energy."]}}